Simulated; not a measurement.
{"formula": "Tl3Mn2VF9", "space_group": "P-3m1", "property": "orbital make-up of the electronic states", "method": {"name": "r²SCAN+U (U = 1.7 eV on Mn and 1 eV on V), with Löwdin's projections of the states", "program": "our DFT code", "known_error": "In our tests on eleven compounds of Cr to Ni, VASP's U, which acts on other orbitals than our DFT code's, gave the d states 1 to 9 points more of the valence edge, in one made the lowest empty state another band's, and moved the d states' centre up by up to 0.4 eV and the anion's p down by up to 0.6 in the five where those were compared, while another choice of orbitals often changes a share by 10 to 60% of itself."}, "notes": ["Our DFT code projects the states on free atoms' orbitals, made orthogonal by Löwdin's method, and our own script averages over energy, so counts and shares are approximate.", "A shell's centre is the mean energy of the middle 80% of its filled states, over all its element's atoms, and its marks are the means around their 10% and 90% points. Its count includes its share of the bonds, so a formally empty shell has one too.", "What a shell has below the lowest energy that is counted, as in the 2s bands of N, O and F, is left out, so its count can be short.", "Energies are from the valence-band top, and states are counted down to −12 eV, or −17 for Tl 6s. A shell may have gaps between its marks, so its centre is a mean and needn't be a level. Weight in a distant band can pull a mark far out, and the centre too.", "The U lowers the filled states of the shell that it acts on and raises the empty ones, so these figures depend on its size.", "The shares of the highest filled and the lowest empty state are means over any states that are degenerate with them. Those within 0.3 eV can differ, since a flatter band nearby can outweigh that state.", "The rest of the states lies in shells that aren't named, such as most elements' outer s, or in no orbital, as between the atoms. Most metals' empty p shells aren't projected on, so their neighbours' counts and shares take in part of that weight.", "These states are calculated without spin–orbit coupling, which would split Tl 6p.", "The remaining notes are on the crystal's structure and ground state.", "In our tests on five chlorides and bromides, the gap in r²SCAN with a U was up to 1.5 eV too narrow. We have tested no fluoride, whose gap may be several eV too narrow.", "With spin–orbit coupling a gap in r²SCAN+U is usually too narrow, so it needn't be nearer the real one than the gap without.", "r²SCAN+U can choose the wrong magnetic order, or give one to a crystal that really has none."], "caution": "The crystal's structure or ground state is in some doubt; see the notes after the results.", "structure": {"cell": {"a": 5.976, "c": 7.318}, "sites": [["Tl", "1a", 0, 0, 0], ["Tl", "2d", "1/3", "2/3", 0.3349], ["Mn", "2d", "1/3", "2/3", 0.8321], ["V", "1b", 0, 0, 0.5], ["F", "3e", 0.5, 0, 0], ["F", "6i", 0.1656, 0.8344, 0.6648]], "relaxed_in": "r²SCAN+U (U = 1.7 eV on Mn and 1 eV on V)", "starting_structure": "a calculated one from the Alexandria database"}, "values": {"filled_shells": {"Tl 6s": {"electrons_per_atom": 1.9, "centre_eV": -5.11, "lower_mark_eV": -7.7, "upper_mark_eV": -3.4}, "Tl 6p": {"electrons_per_atom": 0.5, "centre_eV": -6.33, "lower_mark_eV": -7.4, "upper_mark_eV": -4.5}, "Mn 3d": {"electrons_per_atom": 5.1, "centre_eV": -3.62, "lower_mark_eV": -7.1, "upper_mark_eV": -2.2}, "V 3d": {"electrons_per_atom": 3.4, "centre_eV": -0.68, "lower_mark_eV": -6.5, "upper_mark_eV": 0.0}, "F 2p": {"electrons_per_atom": 5.7, "centre_eV": -6.06, "lower_mark_eV": -7.5, "upper_mark_eV": -4.5}}, "shares_within_0.3_eV_of_the_valence_band_top_percent": {"V 3d": 91, "F 2p": 8}, "shares_within_0.3_eV_of_the_conduction_band_bottom_percent": {"Tl 6p": 75, "F 2p": 4, "V 3d": 3, "Mn 3d": 2, "Tl 6s": 1, "the rest": 16}, "shares_of_the_highest_filled_state_percent": {"V 3d": 91, "F 2p": 9}, "shares_of_the_lowest_empty_state_percent": {"Tl 6p": 75, "F 2p": 3, "V 3d": 3, "Mn 3d": 2, "the rest": 17}, "other_spins_edge_below_the_valence_band_top_eV": 2.15, "other_spins_edge_above_the_conduction_band_bottom_eV": 0.06, "top_and_bottom_have_opposite_spins": false}, "ground_state": {"method": "r²SCAN+U", "program": "our DFT code", "energy_above_hull_meV_per_atom": 1, "magnetic_order": "ferrimagnetic", "kind_of_order_is_decided_in_this_method": false}, "notes_on_the_results": {"notes": ["The remaining notes are on the crystal's structure and ground state.", "The magnetic order is undecided, since the lowest states are too close to rank with confidence."]}, "run_times": {"this_property": ["Our DFT code, r²SCAN+U single point with density of states (15 atoms, 100 k-points, 968-point k-mesh for the density of states, spin-polarised): 45 s on 16 vCPUs (AMD EPYC)."]}}